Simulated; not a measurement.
{"formula": "Ba5PdSe4", "space_group": "I4/mmm", "property": "orbital make-up of the electronic states", "method": {"name": "r²SCAN+rVV10, with Löwdin's projections of the states", "program": "our DFT code", "known_error": "In our tests on 61 crystals, our DFT code and VASP agreed within 0.05 eV on a centre and 1 point on a share nine times in ten, but another choice of orbitals often changes a share by 10 to 60% of itself, and typically moves a centre by 0.1 eV, or by 0.3 for an early metal's d and 0.7 for a metal's p."}, "notes": ["Our DFT code projects the states on free atoms' orbitals, made orthogonal by Löwdin's method, and our own script averages over energy, so counts and shares are approximate.", "A shell's centre is the mean energy of the middle 80% of its filled states, over all its element's atoms, and its marks are the means around their 10% and 90% points. Its count includes its share of the bonds, so a formally empty shell has one too.", "Energies are from the valence-band top, and states are counted down to −12 eV, or −17 for Ba 5p and Se 4p. A shell may have gaps between its marks, so its centre is a mean and needn't be a level. Weight in a distant band can pull a mark far out, and the centre too.", "The shares of the highest filled and the lowest empty state are means over any states that are degenerate with them. Those within 0.3 eV can differ, since a flatter band nearby can outweigh that state.", "The empty d shell of Ba is projected on for the shares, and not for the counts.", "The d shell of Ba is wide enough to take in part of the neighbours' states, so its weight in the filled states can be too high.", "These states are calculated without spin–orbit coupling, which would split Ba 5p and Se 4p."], "caution": "Some of these results are doubtful; see the notes after them.", "values": {"filled_shells": {"Ba 5p": {"electrons_per_atom": 6.0, "centre_eV": -13.13, "lower_mark_eV": -13.7, "upper_mark_eV": -12.3}, "Pd 4d": {"electrons_per_atom": 9.8, "centre_eV": -1.68, "lower_mark_eV": -2.0, "upper_mark_eV": -1.5}, "Se 4p": {"electrons_per_atom": 5.5, "centre_eV": -2.07, "lower_mark_eV": -2.8, "upper_mark_eV": -1.5}}, "shares_within_0.3_eV_of_the_valence_band_top_percent": {"Ba 5d": 23, "Pd 4d": 3, "Se 4p": 3, "the rest": 70}, "shares_within_0.3_eV_of_the_conduction_band_bottom_percent": {"Ba 5d": 63, "Se 4p": 4, "Pd 4d": 1, "the rest": 32}, "shares_of_the_highest_filled_state_percent": {"Ba 5d": 14, "Pd 4d": 4, "Se 4p": 2, "the rest": 79}, "shares_of_the_lowest_empty_state_percent": {"Ba 5d": 65, "Se 4p": 4, "the rest": 31}}, "structure": {"cell": {"a": 4.653, "c": 32.87}, "sites": [["Ba", "2a", 0, 0, 0], ["Ba", "4e", 0, 0, 0.1998], ["Ba", "4e", 0, 0, 0.4013], ["Pd", "2b", 0, 0, 0.5], ["Se", "4e", 0, 0, 0.0997], ["Se", "4e", 0, 0, 0.3006]], "relaxed_in": "r²SCAN+rVV10", "starting_structure": "a calculated one from the Alexandria database"}, "ground_state": {"method": "r²SCAN+rVV10", "program": "our DFT code", "energy_above_hull_meV_per_atom": 43, "magnetic_order": "none"}, "notes_on_the_results": {"notes": ["The highest energy at which Ba 5p holds most of the states is −12.90 eV, and the next band begins 0.60 eV above that.", "The rest of the states lies in shells that aren't named, such as most elements' outer s, or in no orbital, as between the atoms. At the valence-band top it is so large that the named shells are a poor description. Most metals' empty p shells aren't projected on, so their neighbours' counts and shares take in part of that weight.", "The remaining notes are on the crystal's structure and ground state.", "At its size, the gap in r²SCAN+rVV10 is typically 20 to 40% too narrow, by our tests, and can be under half the real one."]}, "run_times": {"this_property": ["Our DFT code, r²SCAN+rVV10 single point with density of states, 2 runs (10 atoms, 7×7×7 k-mesh, 12×12×12 k-mesh for the density of states): 43 to 45 s each on 16 vCPUs (AMD EPYC).", "Of these, the runs added for the analysis of the shells (methods run: r²SCAN+rVV10) used 12 vCPU-minutes.", "Of these, the runs added for the analysis of the band edges (methods run: r²SCAN+rVV10) used 11 vCPU-minutes.", "A calculation may also rest on runs that weren't added for it."]}}